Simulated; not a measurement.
{"formula": "Sc5Ni2Te", "space_group": "I4/mcm", "property": "optical response and colour of a metal", "method": {"name": "r²SCAN", "program": "dft", "known_error": "In our tests on 21 metals, its reflectance near 633 nm missed the measured one by 4 percentage points in the median, but by 19 to 28 in copper, TiN and AuAl₂, and in an earlier test by 38 in VN."}, "notes": ["The spectrum is that of independent particles, without local fields or spin–orbit coupling. The free electrons' damping isn't calculated, but taken as 0.1 eV. The transitions between bands are smeared by 0.1 eV, and their lifetimes, which would smooth peaks and dips, are left out.", "A reflectance is a flat surface's at normal incidence, and the colour is that of its mirror reflection in daylight. They and ε are means over polarisations. The film is free-standing and has that mean ε, and the sunlight is AM1.5G. The sphere is far smaller than the wavelength, and a value for a range is a mean over photon energy. The dip is the lowest clear local minimum from 390 to 750 nm, and its place is only rough.", "The lowest plasmon is taken as the first energy at which ε₁ rises through zero with an ε₂ under 2, or under 5 if that zero is sharp. The strongest peak of energy loss can lie far higher. Over 8 eV ε₁ often grazes zero, so the plasmon can be many eV wide, and another zero could have counted. Its energy hasn't been tested against measurement."], "values": {"unscreened_plasma_energy_of_free_electrons_eV": 1.6, "least_unscreened_plasma_energy_over_polarisations_eV": 1.41, "polarisation_of_plasmon_and_onset": "across c", "lowest_plasmon_eV": 14.77, "interband_onset_eV": null, "reflectance_percent": {"450 nm": 44, "550 nm": 45, "633 nm": 50, "650 nm": 51}, "permittivity_at_633_nm": {"ε1": -0.6, "ε2": 15}, "dip_in_reflectance": {"wavelength_nm": 510, "reflectance_percent": 42}, "interband_ε2": {"0.5 eV": 75, "0.75 eV": 52, "1 eV": 36, "1.25 eV": 28, "1.5 eV": 22, "2 eV": 15, "3 eV": 13, "5 eV": 6.6}, "plasmonic_quality_−ε1/ε2_at_633_nm": 0.04, "colour_CIELAB": {"L*": 73, "a*": 5, "b*": 2, "C*": 5}, "sunlight_absorbed_by_an_opaque_piece_percent": 46, "daylight_through_a_10_nm_film_percent": 33, "width_of_hyperbolic_range_eV": 0.0, "absorption_of_a_small_sphere_in_water_um2_per_um3": {"400 to 700 nm": 17, "700 to 1350 nm": 6.0}, "mean_interband_ε2_from_800_to_2500_nm": 41}, "structure": {"cell": {"a": 6.891, "c": 13.412}, "sites": [["Sc", "4c", 0, 0, 0], ["Sc", "16l", 0.1549, 0.6549, 0.1359], ["Ni", "8h", 0.3646, 0.8646, 0], ["Te", "4a", 0, 0, 0.25]], "relaxed_in": "r²SCAN", "starting_structure": "a calculated one from the Alexandria database"}, "ground_state": {"method": "r²SCAN", "program": "dft", "energy_above_hull_meV_per_atom": 11, "magnetic_order": "none"}, "notes_on_the_results": {"notes": ["The free electrons' plasma energy is 1.60 eV (1.7 across c and 1.4 along c). The plasmon is given for light polarised across c, where the crystal conducts best. That polarisation's ε₁ first rises through zero at 0.11 eV, but with an ε₂ of 161 that is too damped to count as a plasmon. The lowest zero that is sharp, or has little loss, is the plasmon at 14.77 eV.", "For light polarised across c, the ε₂ of the transitions between bands is already over 1 at 0.3 eV, the lowest energy that is looked at, so no onset is given. A clear window, in which it stays under 1 just above the plasmon, is looked for only where the plasmon lies under 5 eV.", "The absorption of a small sphere of it in water has no strong, clear peak between 0.5 and 5 eV, but rises to 72 μm² per μm³ by 5 eV. The sphere's plasmon needs ε₁ near −3.5 and a small ε₂.", "From 0.69 eV to 1.60 eV, ε₁ is negative for one polarisation and positive for another, and that is the widest of several such stretches. But to count as hyperbolic it has to be larger in size than ε₂ in both, and no such range is 0.05 eV wide. Within that stretch it comes nearest at 0.96 eV, where ε is −11 + 39i across c and 13 + 41i along c."]}, "run_times": {"this_property": ["r²SCAN single point with independent-particle optics (16 atoms, 200 k-points, 100-point k-mesh for the optics, 270 bands, k·p interpolation between the k-points): 2.8 min on 4 vCPUs (AMD EPYC)."]}}